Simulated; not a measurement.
{"formula": "Lu3B5O12", "space_group": "Pmna", "property": "point defect", "of": {"defect": "interstitial O"}, "method": {"name": "DD-RSH-CAM supercell at one k-point, with the atoms held where r²SCAN left them after a search in PBEsol, and corrected for its size", "program": "VASP 6.6.1, with our DFT code for the band gap and the permittivities, and pydefect 0.10.1 for the correction"}, "notes": ["Charges from +2 to −2 were calculated, in a supercell of 160 atoms whose images lie 9.1 Å apart. There, at one mean-value k-point, away from Γ, VASP relaxed 16 defect structures with PBEsol, and then, with r²SCAN, the best at each charge that the defect held. A relaxation stops, often at its first step in the second functional, once it is predicted to gain under 4 meV more in the first or 8 meV in the second, and that gain is counted. One that runs out of steps may have up to 50 meV left. The size correction (after Kumagai and Oba) uses a static permittivity of 9.6 to 10.1 by axis.", "Each charge's spin was chosen at a k-point that splits degenerate levels, and in PBEsol unless another came close there, so a higher one may be the true one. Only its likeliest places were calculated, so a lower one may have been missed. Only the nearest neighbours are listed, so longer bonds may be left out.", "The remaining notes are on the crystal's structure and ground state.", "The measured crystal that matches it was made under high pressure, and may be only metastable at normal pressure.", "The gap in r²SCAN is typically 20 to 30% too narrow, by our tests."], "caution": "Some of these results are doubtful; see the notes after them.", "values": {"host_band_gap_eV": 8.99, "stable_charges": [2, 1, 0, -1, -2], "transition_levels": [{"charges": "+2/+1", "above_valence_band_eV": 1.95, "below_conduction_band_eV": 7.04}, {"charges": "+1/0", "above_valence_band_eV": 2.1, "below_conduction_band_eV": 6.89}, {"charges": "0/-1", "above_valence_band_eV": 4.78, "below_conduction_band_eV": 4.21}, {"charges": "-1/-2", "above_valence_band_eV": 5.61, "below_conduction_band_eV": 3.38}]}, "structure": {"cell": {"a": 12.728, "b": 4.573, "c": 12.424}, "sites": [["Lu", "4e", 0.1322, 0, 0], ["Lu", "8i", 0.1354, 0.0028, 0.3064], ["B", "4f", 0.3384, 0.5, 0], ["B", "4h", 0, 0.4575, 0.3736], ["B", "4h", 0, 0.4628, 0.1492], ["B", "8i", 0.2019, 0.4677, 0.8491], ["O", "4g", 0.25, 0.66, 0.25], ["O", "4h", 0, 0.2394, 0.6398], ["O", "4h", 0, 0.242, 0.0697], ["O", "4h", 0, 0.3043, 0.2613], ["O", "8i", 0.0949, 0.3396, 0.855], ["O", "8i", 0.0959, 0.335, 0.4257], ["O", "8i", 0.2041, 0.2215, 0.1517], ["O", "8i", 0.2331, 0.3087, 0.5644]], "relaxed_in": "r²SCAN", "starting_structure": "a measured one from the Crystallography Open Database"}, "ground_state": {"method": "r²SCAN", "program": "our DFT code", "energy_above_hull_meV_per_atom": 0, "magnetic_order": "none"}, "notes_on_the_results": {"notes": ["VASP then ran DD-RSH-CAM on five of the defect's structures and on the perfect cell, with the atoms held. Those are the states that were stable in r²SCAN or might become so, and the hybrid hasn't tested any other charge. The valence-band top is the perfect cell's highest level, moved by r²SCAN's step from its k-point to the true top, and the gap of 9.0 eV is DD-RSH-CAM's by our DFT code. DD-RSH-CAM's share of exact exchange falls from 100% at short range to 29% at long range, which is the inverse of the crystal's electronic permittivity, and is half way between at 0.3 Å.", "As the Fermi level rises through the gap, the defect's charge goes from +2 to +1, then 0, then −1, then −2. (+2/+1) lies 1.95 eV above the valence-band top and 7.04 eV below the conduction-band bottom. (+1/0) lies 2.10 eV above the valence-band top and 6.89 eV below the conduction-band bottom. (0/−1) lies 4.78 eV above the valence-band top and 4.21 eV below the conduction-band bottom. (−1/−2) lies 5.61 eV above the valence-band top and 3.38 eV below the conduction-band bottom.", "Counting from the valence-band top, the study from r²SCAN's energies, in HSE06's gap of 7.2 eV, has (+2/+1) at 0.64 eV; (+1/0) at 1.10 eV; (0/−1) at 3.46 eV; (−1/−2) at 4.04 eV. That puts (+2/+1) 6.53 eV, (+1/0) 6.07 eV, (0/−1) 3.71 eV and (−1/−2) 3.13 eV below HSE06's conduction-band bottom.", "At a charge of −2, it has 2 Lu at 1.99 Å and 4 O at 2.36 to 2.42 Å. At a charge of −1, with one unpaired electron and 78% of the atoms' spin on one O, it has 6 O at 2.14 to 2.60 Å, 2 Lu at 2.16 Å and 2 B at 2.55 Å. At a charge of 0, it has 1 O at 1.45 Å. At a charge of +1, with one unpaired electron and 86% of the atoms' spin on two O, it has 1 O at 1.36 Å. At a charge of +2, it has 2 O at 1.44 Å.", "At a charge of +1, DD-RSH-CAM leaves a force of 2.9 eV/Å, net of any in the perfect cell, on an atom, so that state might gain up to some tenths of an eV by relaxing.", "The charge +1 is stable by only 0.08 eV, which is within this method's error, so it may not be stable at all. In the study in r²SCAN, the last hole at a charge of +2 and +1 is bound hardly more deeply, if at all, than one that traps itself in the perfect crystal, which gains 0.96 eV with its self-interaction avoided. So it may belong or pass to the host, and those charges may not be stable. In our tests on nine oxides of Zn, Cd or main-group metals, DD-RSH-CAM's gap was always wider than the measured one, by 0.7 eV on average. So this gap may be too wide, and levels may lie nearer one edge or both than is given."], "on_the_method": {"known_error": "This sort of defect wasn't checked systematically, but donors' levels deeper than 0.1 eV were 0.4 eV from measured ones on average, and anion vacancies' 0.2 eV."}}, "run_times": {"this_property": ["Our DFT code, r²SCAN DFPT permittivity and Born charges with their ground state (80 atoms, 12 k-points, further k-points of its own for the field's response): 1.7 min on 16 vCPUs (Intel Xeon).", "Our DFT code, RPA@r²SCAN dielectric matrix at one q-point with its ground state (80 atoms, 2 k-points, 3,016 empty bands, 100 eV screening cutoff): 13 min on 16 vCPUs (Intel Xeon).", "Our DFT code, DD-RSH-CAM single point (80 atoms, 8 k-points): 4.2 min on 32 vCPUs (Intel Xeon).", "Our DFT code, DD-RSH-CAM's screened stand-in single point with band energies (80 atoms, 8 k-points, bands at 2 k-points): 6.7 min on 32 vCPUs (Intel Xeon).", "Our DFT code, r²SCAN single point (80 atoms, 12 k-points): 9 s on 16 vCPUs (AMD EPYC).", "Our DFT code, HSE06 single point with band energies (80 atoms, 8 k-points, bands at 2 k-points): 5.3 min on 32 vCPUs (Intel Xeon).", "Our DFT code, r²SCAN single point with band energies (80 atoms, 32 k-points, bands at 4 k-points): 22 s on 16 vCPUs (AMD EPYC).", "Our DFT code, r²SCAN DFPT Γ-point phonons, permittivity and Born charges with their ground state (80 atoms, 12 k-points, further k-points of its own for the field's response): 4.2 min on 16 vCPUs (AMD EPYC).", "pydefect, finite-size charge corrections, 19 runs: 2 to 4 s each on 4 vCPUs, summing to 62 s.", "Its runs, timed or not, include those on the perfect crystal, and the semilocal search for the defect's structures."]}}